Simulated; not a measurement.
{"material": "amorphous Al₈₀Sc₁₂La₈ oxide", "family": "amorphous high-κ oxides", "design": {"base": "Al", "second": "La", "second_percent": 8, "third": "Sc", "third_percent": 12, "fourth": null, "fourth_percent": 0, "nitrogen": 0}, "nominal_atomic_percent": {"Al": 32.0, "La": 3.2, "O": 60.0, "Sc": 4.8}, "method": "One cell of this glass, which learned potentials quenched from the melt and DFT then relaxed. One cell's values scatter about the glass's. Springs kept the hot anions from pairing. So fast a quench leaves more disorder than a real glass has, and the composition may really crystallise or unmix. VASP then calculated the cells in r²SCAN+rVV10 at one k-point, without spin. A cell counts as relaxed if no force is over 0.15 eV/Å. A learned potential proposes how the ions follow a strain or a field, and directions in which it slides are pinned. That can leave one cell's modulus a fifth too high. The moduli are Voigt's averages, an upper bound. Neighbours are counted within 1.32 times the cation's usual distance to its three nearest anions, and their means are over the cations. The mean bond length averages each kind of bond's median. The formation energy is from the elements' crystals and molecules, whose runs had their own cutoff and k-meshes, with no correction. The electrons' responses are plain r²SCAN's. The spectrum is of independent electrons on a finer mesh, with the empty bands raised by HSE06's shift. Tauc's line is fitted where α is 30,000 to 200,000 per cm, and no gap is given where it ends well below the cells' lowest transitions. The index is at 633 nm, from ε∞ in a finite field, with that spectrum's dispersion.", "check_against_measurements": {"summary": "Against measurements on dense films and bulk glasses of oxides and oxynitrides, this method's mean error, and its root-mean-square error in a change, were: density 1% low and 5% (45 cases); Young's modulus 18% low and 21% (29 cases); index 1% high and 3% (34 cases); dielectric constant κ 3% low and 37% (76 cases); Tauc gap 13% low and 23% (31 cases, and 1 with no value). Over amorphous materials of all sorts, they were 1% high and 2% for 50 bond lengths, and 1% high and 13% for 53 coordination numbers. No formation energy or thermal conductivity was compared.", "properties": {"density": {"bar": "met", "least_change_taken_as_resolved": "12%"}, "Young's modulus": {"bar": "missed, with an error in a change of 21% (23% among films), against a bar of 11% and 64% for predicting no change", "least_change_taken_as_resolved": "26%"}, "refractive index": {"bar": "missed, with an error in a change of 4.1% among films, against a bar of 3.5% and 19% for predicting no change", "least_change_taken_as_resolved": "7%"}, "dielectric constant κ": {"bar": "missed, with an error in a change of 37% (45% among films), against a bar of 15% and 90% for predicting no change", "least_change_taken_as_resolved": "57%"}, "Tauc gap": {"bar": "missed, with an error in a change of 23%, against a bar of 9% and 39% for predicting no change", "least_change_taken_as_resolved": "26%"}, "mean bond length": {"bar": "missed, with an error in a change of 2.7% among films, against a bar of 2% and 22% for predicting no change", "least_change_taken_as_resolved": "4%"}, "mean coordination number": {"bar": "missed, with an error in a change of 13% (15% among films), against a bar of 10% and 69% for predicting no change", "least_change_taken_as_resolved": "17%"}}}, "atoms_in_the_cell": {"Al": 32, "La": 3, "O": 60, "Sc": 5}, "density_g_per_cm3": 3.481, "youngs_modulus_gpa": 123.759, "mean_coordination": 4.775, "mean_bond_length_angstrom": 1.915, "formation_energy_ev_per_atom": -3.333, "static_dielectric_constant": 11.114, "refractive_index": 1.75, "tauc_gap_ev": 6.052, "bulk_modulus_gpa": 98.437, "shear_modulus_gpa": 47.952, "electronic_dielectric_constant": 3.008, "hse06_gap_between_levels_at_gamma_ev": 5.182, "failures": [], "structure_from_the_learned_potential": {"cubic_cell_side_angstrom": 10.573, "positions_angstrom": {"Al": [[0.954, 3.254, 3.843], [1.447, 5.881, 3.966], [9.828, 5.372, 8.845], [5.606, 8.115, 0.332], [2.195, 0.663, 0.187], [2.675, 8.928, 1.481], [7.151, 10.55, 7.64], [10.294, 0.701, 6.488], [6.768, 0.118, 0.104], [0.403, 9.232, 8.272], [6.618, 5.305, 9.259], [7.769, 4.728, 6.493], [6.488, 1.113, 4.87], [9.079, 2.452, 4.506], [6.506, 4.017, 4.089], [3.241, 9.388, 8.936], [3.701, 2.429, 4.584], [10.297, 8.03, 2.41], [4.611, 9.929, 5.686], [2.159, 6.505, 7.935], [4.442, 6.673, 2.749], [3.196, 3.781, 1.82], [6.314, 6.83, 5.126], [8.813, 8.067, 10.248], [10.467, 8.48, 5.257], [2.99, 7.554, 5.304], [8.383, 7.702, 7.332], [1.915, 4.0, 9.446], [0.411, 4.058, 6.715], [5.325, 8.066, 7.729], [6.002, 4.883, 1.168], [9.865, 0.067, 0.466]], "La": [[9.63, 4.856, 1.553], [8.299, 2.545, 9.083], [7.543, 9.262, 3.001]], "O": [[6.747, 4.098, 7.774], [9.955, 9.353, 9.717], [5.849, 5.149, 5.301], [7.094, 8.802, 7.734], [3.187, 6.438, 3.93], [2.202, 9.418, 10.454], [9.552, 9.65, 1.863], [9.862, 8.591, 6.932], [8.957, 6.974, 8.826], [8.111, 1.024, 4.286], [0.274, 6.357, 2.784], [3.291, 9.149, 4.688], [7.877, 6.53, 6.099], [2.889, 3.097, 0.174], [0.803, 4.58, 5.048], [5.617, 10.466, 3.931], [6.455, 0.827, 9.025], [0.577, 1.193, 0.276], [3.411, 6.598, 6.703], [6.286, 6.417, 0.297], [5.876, 3.957, 10.247], [3.282, 0.735, 9.311], [4.42, 5.09, 1.92], [5.774, 1.514, 0.797], [9.291, 4.281, 7.414], [8.726, 0.737, 7.376], [10.326, 2.346, 5.797], [2.945, 0.146, 1.85], [0.275, 10.219, 5.106], [6.05, 7.148, 3.394], [4.683, 8.442, 9.446], [1.793, 4.336, 2.703], [1.927, 1.87, 4.052], [5.801, 6.374, 8.08], [5.764, 9.685, 1.342], [7.298, 8.901, 10.404], [0.954, 0.228, 7.66], [8.345, 4.788, 9.872], [8.02, 3.767, 5.02], [0.364, 4.636, 10.086], [3.606, 0.909, 5.571], [3.0, 5.255, 8.85], [4.259, 2.89, 8.039], [6.103, 0.324, 6.335], [9.954, 3.003, 3.118], [8.36, 0.928, 0.258], [5.464, 8.149, 5.841], [9.288, 7.206, 1.096], [1.218, 7.342, 5.19], [1.365, 8.798, 2.62], [3.3, 3.588, 5.822], [7.064, 4.402, 2.47], [3.986, 2.562, 2.779], [0.617, 5.715, 7.636], [5.635, 2.58, 4.572], [4.072, 9.442, 7.352], [1.358, 3.106, 7.956], [1.844, 8.212, 8.31], [9.315, 8.158, 3.997], [4.031, 7.816, 1.486]], "Sc": [[4.809, 0.754, 2.274], [4.461, 4.692, 7.1], [4.78, 2.262, 9.781], [2.818, 1.771, 7.317], [1.923, 10.455, 3.956]]}}, "structure_relaxed_by_dft": {"cubic_cell_side_angstrom": 10.554, "positions_angstrom": {"Al": [[0.943, 3.256, 3.834], [1.443, 5.876, 3.961], [9.811, 5.361, 8.83], [5.599, 8.109, 0.332], [2.21, 0.684, 0.191], [2.666, 8.92, 1.476], [7.138, 10.528, 7.633], [10.28, 0.699, 6.48], [6.76, 0.124, 0.11], [0.406, 9.211, 8.27], [6.605, 5.308, 9.238], [7.753, 4.714, 6.476], [6.475, 1.109, 4.878], [9.06, 2.435, 4.504], [6.487, 4.0, 4.074], [3.233, 9.376, 8.914], [3.678, 2.433, 4.566], [10.273, 8.026, 2.405], [4.609, 9.899, 5.658], [2.166, 6.485, 7.934], [4.425, 6.658, 2.734], [3.174, 3.776, 1.805], [6.3, 6.805, 5.111], [8.791, 8.06, 10.227], [10.459, 8.465, 5.258], [2.997, 7.536, 5.299], [8.368, 7.682, 7.315], [1.91, 3.977, 9.43], [0.415, 4.046, 6.703], [5.313, 8.056, 7.71], [5.985, 4.874, 1.157], [9.851, 0.082, 0.474]], "La": [[9.617, 4.852, 1.563], [8.262, 2.549, 9.059], [7.523, 9.239, 3.019]], "O": [[6.725, 4.09, 7.755], [9.938, 9.345, 9.709], [5.837, 5.126, 5.294], [7.081, 8.785, 7.705], [3.185, 6.414, 3.927], [2.199, 9.419, 10.431], [9.519, 9.639, 1.861], [9.848, 8.578, 6.929], [8.94, 6.961, 8.811], [8.098, 1.0, 4.297], [0.271, 6.36, 2.785], [3.294, 9.119, 4.656], [7.863, 6.511, 6.081], [2.877, 3.064, 0.169], [0.796, 4.578, 5.039], [5.606, 10.433, 3.949], [6.432, 0.822, 9.011], [0.589, 1.201, 0.305], [3.419, 6.586, 6.701], [6.27, 6.41, 0.289], [5.86, 3.953, 10.216], [3.284, 0.734, 9.282], [4.395, 5.084, 1.889], [5.768, 1.516, 0.801], [9.273, 4.274, 7.398], [8.713, 0.734, 7.364], [10.311, 2.345, 5.793], [2.96, 0.152, 1.843], [0.288, 10.202, 5.103], [6.038, 7.112, 3.378], [4.683, 8.446, 9.425], [1.777, 4.336, 2.691], [1.912, 1.874, 4.049], [5.796, 6.368, 8.059], [5.769, 9.674, 1.36], [7.278, 8.894, 10.367], [0.965, 0.22, 7.647], [8.328, 4.781, 9.855], [7.99, 3.738, 5.016], [0.36, 4.615, 10.069], [3.591, 0.896, 5.529], [2.998, 5.232, 8.849], [4.261, 2.87, 8.01], [6.076, 0.333, 6.341], [9.924, 3.001, 3.116], [8.346, 0.947, 0.251], [5.46, 8.133, 5.817], [9.275, 7.2, 1.089], [1.224, 7.33, 5.185], [1.354, 8.798, 2.612], [3.291, 3.59, 5.809], [7.041, 4.373, 2.454], [3.958, 2.563, 2.767], [0.626, 5.695, 7.632], [5.611, 2.56, 4.542], [4.05, 9.419, 7.321], [1.368, 3.089, 7.938], [1.842, 8.187, 8.309], [9.299, 8.146, 4.005], [4.025, 7.81, 1.478]], "Sc": [[4.818, 0.767, 2.29], [4.464, 4.674, 7.09], [4.775, 2.252, 9.754], [2.821, 1.749, 7.292], [1.937, 10.447, 3.954]]}}, "run_times": ["melt and quench on the learned potential PET-MAD-S 1.6 (with VASP's single points, to correct its pressure), 6 runs (100 atoms): 5,769 to 7,380 s each on 4 vCPUs (AMD EPYC).", "r²SCAN+rVV10 relaxation in VASP, 6 runs (100 atoms): 252 to 2,231 s each on 16 vCPUs (AMD EPYC, Intel Xeon).", "r²SCAN response to a field in VASP, 4 runs (100 atoms): 894 to 1,821 s each on 16 vCPUs (AMD EPYC, Intel Xeon).", "r²SCAN+rVV10 force constants in VASP, 4 runs (100 atoms): 714 to 1,016 s each on 16 vCPUs (AMD EPYC).", "r²SCAN+rVV10 elastic constants in VASP, 6 runs (100 atoms): 773 to 1,970 s each on 16 vCPUs (AMD EPYC, Intel Xeon).", "HSE06 levels in VASP, 4 runs (100 atoms): 121 to 215 s each on 16 vCPUs (AMD EPYC, Intel Xeon).", "r²SCAN optical spectrum in VASP, 4 runs (100 atoms): 420 to 864 s each on 16 vCPUs (AMD EPYC, Intel Xeon)."]}